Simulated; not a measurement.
{"formula": "Ba2Pt3ZnSn4", "space_group": "P-4m2", "property": "optical response and colour of a metal", "method": {"name": "r²SCAN", "program": "dft", "known_error": "In our tests on 21 metals, its reflectance near 633 nm missed the measured one by 4 percentage points in the median, but by 19 to 28 in copper, TiN and AuAl₂, and in an earlier test by 38 in VN."}, "notes": ["The spectrum is that of independent particles, without local fields or spin–orbit coupling. The free electrons' damping isn't calculated, but taken as 0.1 eV. The transitions between bands are smeared by 0.1 eV, and their lifetimes, which would smooth peaks and dips, are left out.", "A reflectance is a flat surface's at normal incidence, and the colour is that of its mirror reflection in daylight. They and ε are means over polarisations. The film is free-standing and has that mean ε, and the sunlight is AM1.5G. The sphere is far smaller than the wavelength, and a value for a range is a mean over photon energy.", "The lowest plasmon is taken as the first energy at which ε₁ rises through zero with an ε₂ under 2, or under 5 if that zero is sharp. The strongest peak of energy loss can lie far higher. Over 8 eV ε₁ often grazes zero, so the plasmon can be many eV wide, and another zero could have counted. Its energy hasn't been tested against measurement."], "values": {"unscreened_plasma_energy_of_free_electrons_eV": 4.48, "least_unscreened_plasma_energy_over_polarisations_eV": 3.46, "polarisation_of_plasmon_and_onset": "across c", "lowest_plasmon_eV": 11.66, "interband_onset_eV": null, "reflectance_percent": {"450 nm": 44, "550 nm": 60, "633 nm": 62, "650 nm": 62}, "permittivity_at_633_nm": {"ε1": -8.0, "ε2": 17}, "interband_ε2": {"0.5 eV": 48, "0.75 eV": 31, "1 eV": 24, "1.25 eV": 21, "1.5 eV": 22, "2 eV": 16, "3 eV": 6.2, "5 eV": 7.4}, "plasmonic_quality_−ε1/ε2_at_633_nm": 0.47, "colour_CIELAB": {"L*": 81, "a*": -2, "b*": 15, "C*": 15}, "sunlight_absorbed_by_an_opaque_piece_percent": 40, "daylight_through_a_10_nm_film_percent": 34, "width_of_hyperbolic_range_eV": 0.0, "absorption_of_a_small_sphere_in_water_um2_per_um3": {"400 to 700 nm": 26, "700 to 1350 nm": 6.2}, "mean_interband_ε2_from_800_to_2500_nm": 27}, "structure": {"cell": {"a": 4.747, "c": 10.837}, "sites": [["Ba", "2g", 0, 0.5, 0.2451], ["Pt", "1a", 0, 0, 0], ["Pt", "2g", 0, 0.5, 0.6217], ["Zn", "1b", 0.5, 0.5, 0], ["Sn", "1c", 0.5, 0.5, 0.5], ["Sn", "1d", 0, 0, 0.5], ["Sn", "2g", 0, 0.5, 0.872]], "relaxed_in": "r²SCAN", "starting_structure": "a calculated one from the Alexandria database"}, "ground_state": {"method": "r²SCAN", "program": "dft", "energy_above_hull_meV_per_atom": 16, "magnetic_order": "none"}, "notes_on_the_results": {"notes": ["The free electrons' plasma energy is 4.48 eV (4.9 across c and 3.5 along c). The plasmon is given for light polarised across c, where the crystal conducts best. That polarisation's ε₁ first rises through zero at 3.38 eV, but with an ε₂ of 7.2 that is too damped to count as a plasmon. The lowest zero that is sharp, or has little loss, is the plasmon at 11.66 eV.", "Up to 8 eV, the mean ε₂ of the transitions between bands has a local peak of 7.9 at 4.2 eV. For light polarised across c, the ε₂ of the transitions between bands is already over 1 at 0.3 eV, the lowest energy that is looked at, so no onset is given. A clear window, in which it stays under 1 just above the plasmon, is looked for only where the plasmon lies under 5 eV.", "The absorption of a small sphere of it in water has no strong, clear peak between 0.5 and 5 eV, but rises to 60 μm² per μm³ by 5 eV. The sphere's plasmon needs ε₁ near −3.5 and a small ε₂.", "From 2.70 eV to 3.37 eV, ε₁ is negative for one polarisation and positive for another, and that is the widest of several such stretches. But to count as hyperbolic it has to be larger in size than ε₂ in both, and no such range is 0.05 eV wide. Within that stretch it comes nearest at 2.86 eV, where ε is −3.4 + 7.2i across c and 2.2 + 4.8i along c."]}, "run_times": {"this_property": ["r²SCAN single point with independent-particle optics (10 atoms, 256 k-points, 128-point k-mesh for the optics, 167 bands, k·p interpolation between the k-points): 2.5 min on 4 vCPUs (AMD EPYC)."]}}